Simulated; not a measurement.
{"formula": "BaMgIrSi", "space_group": "P4/nmm", "property": "plasma frequency and Fermi velocity", "method": {"name": "r²SCAN", "program": "The DFT code and BoltzTraP2 26.3.1", "known_error": "In our tests on 28 metals, its plasma frequencies missed the measured ones by 13% in the median and were mostly too high, most of all in the magnets Fe and FeSn, at 1.7 and 2.6 times the measured."}, "notes": ["BoltzTraP2 interpolated the bands from 1496 irreducible k-points. The sums over the Fermi surface are at 300 K, without spin–orbit coupling. The plasma frequency is Drude's, unscreened. All electrons are taken to have one mean free path λ, which isn't calculated. Correlations that make electrons heavier are left out."], "values": {"plasma_frequency_eV": 3.81, "rms_fermi_velocity_1e5_m_per_s": 6.55, "resistivity_times_mean_free_path_1e-16_ohm_m2": 25.3, "lowest_plasma_frequency_eV": 1.46, "highest_plasma_frequency_eV": 4.55, "resistivity_times_mean_free_path_along_best_axis_1e-16_ohm_m2": 18.3, "resistivity_times_mean_free_path_along_worst_axis_1e-16_ohm_m2": 103}, "structure": {"origin_choice": 2, "cell": {"a": 4.122, "c": 12.938}, "sites": [["Ba", "2c", 0.25, 0.25, 0.2732], ["Mg", "2a", 0.75, 0.25, 0], ["Ir", "2b", 0.75, 0.25, 0.5], ["Si", "2c", 0.25, 0.25, 0.5928]], "relaxed_in": "r²SCAN", "starting_structure": "a calculated one from the Alexandria database"}, "ground_state": {"method": "r²SCAN", "program": "dft", "energy_above_hull_meV_per_atom": 104, "magnetic_order": "none"}, "notes_on_the_results": {"notes": ["The plasma frequency is 4.55 eV in the ab plane and 1.46 along c, with a root mean square of 3.81. On their own k-mesh, these sums have 0.35 states per eV and atom at the Fermi level.", "The resistivity times λ is 18.3 × 10⁻¹⁶ Ω m² in the ab plane and 103 along c, with a harmonic mean of 25.3."]}, "run_times": {"this_property": ["r²SCAN single point with band energies, 2 runs (8 atoms, 196 k-points): 15 s (bands at 45 k-points) and 44 s (bands at 105 k-points) on 4 vCPUs (Intel Xeon).", "r²SCAN single point with band energies, 7 runs (8 atoms, 196 k-points): from 7 s (bands at 320 k-points) to 63 s (bands at 1,496 k-points) on 16 vCPUs, summing to 2.4 min.", "BoltzTraP2, band interpolation and Boltzmann transport, 5 runs (8 atoms, 6 bands): from 6 s (234 irreducible k-points) to 19 s (1,496 irreducible k-points) on 4 vCPUs (AMD EPYC), summing to 46 s.", "Together these used 45 vCPU-minutes."]}}